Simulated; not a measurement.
{"fragment": "CH2CHC", "formula": "C3H3", "face": "Rh(211)", "about": "Part of a network of reactions for the thermal atomic layer deposition of Rh on itself. The slab was cut from the crystal at rev-vdW-DF2's lattice (a = 3.811 Å), and is 8.4 Å thick, with its lowest 50% of atoms held. It has (111) terraces three atoms wide, between (100) steps. In rev-vdW-DF2's tests of this slab with Cl, CO and an adatom, a finer k-mesh than the energies' moved an energy of adsorption by up to 0.02 eV (1.3%), a wider cell (where the site was the same) by 0.006 eV (0.4%), and more held layers by 0.03 eV (1.7%), where the percentages are of those energies' mean size. The clean slab has no moment in rev-vdW-DF2, but r²SCAN+rVV10 has a magnetic state that is 2 meV an atom lower, which isn't used.", "method": "Plane-wave PAW DFT. rev-vdW-DF2 made the structures and vibrations, from starts that learned potentials proposed, and r²SCAN+rVV10, optB88-vdW and RPBE are single points on those structures. optB88-vdW is close kin to rev-vdW-DF2, so their agreement shows little, and RPBE has no dispersion, so it binds large fragments too weakly. A star marks what is adsorbed. Each fragment is alone in its cell on a clean face, where a film that grows is crowded and rough. Energies are electronic, with no zero-point energy unless they say so. The slab is Rh72, with its lowest 36 atoms held, in a cell of 1.07 nm² by 25 Å, with a dipole correction. Its k-mesh is 2×2 shifted for structures and 3×3 for energies, which are extrapolated from a Gaussian smearing of 0.2 eV. Each energy had a search for lower electronic states. rev-vdW-DF2's also tested for a magnet, and the other methods have spin only where it found one. Free molecules and solids were relaxed in rev-vdW-DF2 too, in cells and meshes of their own, and each method has one cutoff for them and the slab. Atoms count as bonded within 1.22 times the sum of their covalent radii plus 0.1 Å, and hollows of different stacking aren't told apart. Wavenumbers are with the slab held still, so by the reduced mass the stretch of a bond to one of its atoms is too low, by up to about half where that atom is much the lighter.", "search": "The learned potential PET-MAD relaxed 112 starts, which were made by docking it at random sites. It then tried 64 changes to the lowest. Another learned potential relaxed 144 more starts. DFT relaxed 5 of the proposed structures.", "known_errors": ["Against 9 binding energies of H, O and small molecules on Ru, Rh and Ir, derived from measurements, the mean absolute error was 0.33 eV (29% of the mean size) in rev-vdW-DF2, 0.49 (43%) in r²SCAN+rVV10, 0.33 (29%) in optB88-vdW and 0.29 (25%) in RPBE. In rev-vdW-DF2, all of them were too strong. RPBE's error is mostly that of NH₃ and two alkanes, which it binds too weakly or not at all. In rev-vdW-DF2, 7 differences between them of over 0.2 eV (0.61 on average) were 25% off, and 100% had the right sign. So rev-vdW-DF2 missed our pass mark (0.2 eV and 25%, with differences under 50% off and 85% right in sign). Trends between faces are barely tested. No measured case had a halogen, a precursor or a large ligand, or was on Mo or a compound.", "A random 75 early fragments were searched again, about three times as hard and from another seed. In rev-vdW-DF2 that found a state over 0.1 eV lower (3% of a mean formation energy) in 6 of them, by at most 0.8 eV. The larger ones among them had had about 50 to 65 starts on PET-MAD, where later ones have 112."], "first_starts_that_became_something_else_on_PET-MAD": {"CH2CC* + H*": 1}, "formation_energy_eV": {"reaction": "3 CH4(g) → CH2CHC* + 4.5 H2(g)", "rev-vdW-DF2": 2.1, "r²SCAN+rVV10": 2.26, "optB88-vdW": 2.21, "RPBE": 3.3, "range": "1.20 eV, 49% of their mean size (0.16 eV without RPBE)", "signs": "agree"}, "in_rev-vdW-DF2": {"bonded": "C to 3 Rh; C to 2 Rh; C to 1 Rh", "bonds_to_the_slab_Å": {"C1–Rh(s)": [2.0, 2.01, 2.01], "C2–Rh(s)": [2.33, 2.53], "C4–Rh(s)": [2.11]}, "own_bonds_Å": {"C1–C2": 1.45, "C2–H3": 1.11, "C2–C4": 1.44, "C4–H5": 1.09, "C4–H6": 1.09}, "bader_charge_e": -0.38, "bader_charges_e": {"C1": -0.32, "C2": -0.11, "H3": 0.05, "C4": -0.1, "H5": 0.05, "H6": 0.06}, "work_function_eV": {"clean": 5.15, "with_it": 4.81}, "d_band_centre_of_the_bonded_atoms_when_clean_eV": -1.76, "largest_move_of_a_slab_atom_Å": 0.15, "wavenumbers_cm-1": "119 233 282 371 394 458 549 689 758 903 953 1089 1131 1289 1403 2863 2999 3087", "poses_and_their_eV_above_it_on_the_structures_mesh": [["C to 3 Rh; C to 2 Rh; C to 1 Rh", 0.0], ["C to 3 Rh; C to 1 Rh (×2)", 0.01], ["C to 3 Rh; C to 1 Rh; C to 2 Rh; H to 1 Rh", 0.05], ["C to 3 Rh; C to 1 Rh (×2)", 0.07], ["C to 4 Rh; C to 1 Rh (×2)", 0.12]], "structure_Å": "C1 0.00 0.00 0.08; C2 -0.65 -0.63 1.21; H3 -0.08 -1.38 1.79; C4 -1.87 -0.11 1.79; H5 -2.21 -0.55 2.72; H6 -2.07 0.96 1.66; Rh(s) -1.24 0.64 -1.36; Rh(s) 0.90 -1.09 -1.33; Rh(s) 1.21 1.46 -0.57; Rh(s) -0.54 -2.87 0.04; Rh(s) -2.65 -1.10 0.10"}, "run_times": ["a search for a fragment's poses with the learned potential PET-MAD (78 atoms): 464 s on 16 vCPUs (Intel Xeon).", "relaxations with a learned potential, and not DFT (78 atoms): 17 s on one shared H100.", "rev-vdW-DF2 relaxation of a slab, 6 runs (72 to 78 atoms): 34 to 213 s each on 16 vCPUs (AMD EPYC, Intel Xeon).", "rev-vdW-DF2 single point on a slab, with a search for lower electronic states, 4 runs (72 to 78 atoms): 25 to 968 s each on 16 vCPUs (AMD EPYC, Intel Xeon).", "r²SCAN+rVV10 single point on a slab, with a search for lower electronic states, 2 runs (72 to 78 atoms): 122 to 190 s each on 16 vCPUs (AMD EPYC).", "optB88-vdW single point on a slab, with a search for lower electronic states, 2 runs (72 to 78 atoms): 38 to 155 s each on 16 vCPUs (AMD EPYC, Intel Xeon).", "RPBE single point on a slab, with a search for lower electronic states, 2 runs (72 to 78 atoms): 29 to 47 s each on 16 vCPUs (AMD EPYC).", "rev-vdW-DF2 force constants of an adsorbate by finite differences in the DFT code (78 atoms): 859 s on 16 vCPUs (Intel Xeon)."]}